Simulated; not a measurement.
{"formula": "CaLaAl3O7", "space_group": "P2_1", "property": "Seebeck coefficient against doping and temperature", "of": {"carriers": "holes"}, "method": {"name": "Boltzmann equation at a constant relaxation time, on HSE06's bands with spin–orbit coupling, as our own script fitted them to its levels and r²SCAN's", "program": "The DFT code and BoltzTraP2 26.3.1", "known_error": "In our only tests with gaps over 1 eV in r²SCAN, on three oxides and TiCoSb, whose gaps reach 2.2 eV, it fell short of all 14 measured coefficients, typically by a third."}, "notes": ["BoltzTraP2 interpolated the bands from 112 k-points that symmetry leaves distinct, and misses further points near the edges by about 3 meV.", "Each mass is that of one parabolic band with as many holes and the same conductivity or Seebeck coefficient.", "The values without an axis are for grains of all orientations side by side. In so low a symmetry the axes are the conductivity's principal ones, which are found anew at each doping and temperature.", "While one sign of carrier conducts, the coefficient depends on how the relaxation time changes with energy, and not on its length. The second set of values has scattering in proportion to the density of states, which in doped crystals missed measurements by more, nearly always falling short, and sometimes had the wrong sign.", "Doping only moves the Fermi level in the static crystal's bands, which is crude at 10²¹ per cm³. Phonon drag and polarons are left out, and whether the crystal can be so doped or so heated isn't calculated.", "The remaining notes are on the crystal's structure and ground state.", "The gap in r²SCAN is typically 20 to 30% too narrow, by our tests."], "caution": "Some of these results are doubtful; see the notes after them.", "structure": {"cell": {"a": 5.158, "b": 7.807, "c": 7.796, "beta": 90.33}, "sites": [["Ca", "2a", 0.0209, 0, 0.4196], ["La", "2a", 0.0043, 0.6762, 0.0959], ["Al", "2a", 0.4636, 0.194, 0.5991], ["Al", "2a", 0.4579, 0.4813, 0.8853], ["Al", "2a", 0.5007, 0.8364, 0.757], ["O", "2a", 0.2064, 0.9734, 0.1057], ["O", "2a", 0.2004, 0.6922, 0.3877], ["O", "2a", 0.3109, 1.0043, 0.6728], ["O", "2a", 0.298, 0.4148, 0.0762], ["O", "2a", 0.3174, 0.233, 0.4002], ["O", "2a", 0.3061, 0.6799, 0.8534], ["O", "2a", 0.3183, 0.3487, 0.7311]], "relaxed_in": "r²SCAN", "starting_structure": "a calculated one from the Materials Project"}, "values": {"net_doping_per_cm3": [1e+18, 1e+19, 1e+20, 1e+21], "seebeck_coefficient_microvolt_per_K": {"300 K": [713, 515, 318, 136], "600 K": [790, 592, 394, 200], "900 K": [833, 634, 436, 240]}, "seebeck_coefficient_with_scattering_by_density_of_states_microvolt_per_K": {"300 K": [649, 451, 256, 83], "600 K": [742, 544, 346, 155], "900 K": [796, 598, 400, 206]}, "seebeck_coefficient_by_axis_microvolt_per_K": {"best conducting": {"300 K": [717, 519, 322, 135], "600 K": [783, 584, 386, 189], "900 K": [819, 621, 422, 224]}, "second": {"300 K": [688, 490, 294, 115], "600 K": [788, 589, 392, 203], "900 K": [844, 646, 448, 254]}, "third": {"300 K": [740, 542, 348, 174], "600 K": [826, 628, 430, 234], "900 K": [864, 666, 468, 271]}}, "conductivity_over_relaxation_time_1e18_per_ohm_m_s": {"300 K": [0.0043, 0.043, 0.42, 3.5], "600 K": [0.0027, 0.027, 0.27, 2.4], "900 K": [0.0019, 0.019, 0.19, 1.8]}, "conductivity_over_relaxation_time_by_axis_1e18_per_ohm_m_s": {"best conducting": {"300 K": [0.0083, 0.082, 0.81, 7.0], "600 K": [0.0051, 0.051, 0.5, 4.5], "900 K": [0.0034, 0.034, 0.34, 3.1]}, "second": {"300 K": [0.0031, 0.031, 0.3, 2.1], "600 K": [0.0017, 0.017, 0.17, 1.5], "900 K": [0.0012, 0.012, 0.12, 1.1]}, "third": {"300 K": [0.0015, 0.015, 0.15, 1.4], "600 K": [0.0013, 0.013, 0.13, 1.2], "900 K": [0.0011, 0.011, 0.11, 1.0]}}, "fermi_level_below_the_valence_band_top_eV": {"300 K": [-0.15, -0.1, -0.03, 0.04], "600 K": [-0.37, -0.26, -0.14, -0.01], "900 K": [-0.61, -0.44, -0.26, -0.07]}, "conductivity_mass_in_electron_masses": {"300 K": [6.6, 6.6, 6.7, 8.0], "600 K": [10, 10, 11, 12], "900 K": [15, 15, 15, 16]}, "seebeck_mass_in_electron_masses": {"300 K": [5.5, 5.5, 5.5, 5.3], "600 K": [5.0, 5.0, 5.0, 4.8], "900 K": [4.6, 4.6, 4.6, 4.5]}, "highest_power_factor_over_relaxation_time_1e10_W_per_m_K2_s": {"300 K": 6.8, "600 K": 9.5, "900 K": 10}, "doping_at_that_power_factor_per_cm3": {"300 K": 6e+20, "600 K": 1e+21, "900 K": 1e+21}, "seebeck_coefficient_at_that_power_factor_microvolt_per_K": {"300 K": 170, "600 K": 200, "900 K": 240}, "gap_of_these_bands_eV": 5.99}, "ground_state": {"method": "r²SCAN", "program": "dft", "energy_above_hull_meV_per_atom": 10, "magnetic_order": "none"}, "notes_on_the_results": {"notes": ["The holes are so heavy that they may hop rather than move in bands, which the calculation assumes.", "The bands are r²SCAN's, corrected by a fit to HSE06's own levels at 51 k-points. Near the edges the fit misses a point that is left out of it by about 14 meV, on average.", "The bands have a gap of 5.99 eV, against a gap of 5.02 eV in r²SCAN with spin–orbit coupling. HSE06 places f bands only roughly, so these results would be unreliable if the narrow f bands of La lay near a band edge, which this calculation doesn't tell.", "Within 0.3 eV of their top, the valence bands have maxima at the zone-boundary point k = (0.5, 0, −0.5) (one valley), at the zone-boundary point k = (0.5, 0.5, −0.5) (one valley, 0.04 eV lower), at the zone-boundary point k = (0.5, 0, 0) (one valley, in one spin–orbit branch, 0.09 eV lower), at the zone-boundary point k = (0.5, 0, 0) (one valley, 0.22 eV lower) and further off at other points. Here k is in the reciprocal axes of the conventional cell. Valleys with a barrier of under 15 meV between them count as one. Where the coupling parts the spins, a valley that is named for a point may lie beside it.", "The highest power factor is sought among the dopings of 10¹⁷ to 10²¹ per cm³ that give the coefficient the carriers' own sign, and leave the Fermi level within 0.5 eV of the gap. At 600 and 900 K it is still rising at one of those limits."]}, "run_times": {"this_property": ["r²SCAN+SOC single point with band energies, 5 runs (24 atoms, 36 k-points): from 25 s (bands at 9 k-points) to 75 s (bands at 74 k-points) on 16 vCPUs (AMD EPYC), summing to 3.7 min.", "Gaussian-process model of a hybrid's correction to the bands, 4 runs: 1 to 3 s each on 4 vCPUs (Intel Xeon), summing to 8 s.", "HSE06+SOC single point with band energies, 4 runs (24 atoms, 16 k-points, light settings): from 2.1 min (bands at 9 k-points) to 2.5 min (bands at 12 k-points) on 32 vCPUs (AMD EPYC), summing to 9.6 min.", "BoltzTraP2, band interpolation and Boltzmann transport (24 atoms, 38 bands, 112 irreducible k-points): 9 s on 4 vCPUs (Intel Xeon).", "BoltzTraP2, band interpolation and search for valleys (24 atoms, 38 bands, 112 irreducible k-points): 3 s on 4 vCPUs (Intel Xeon).", "Together these used 6.1 vCPU-hours."]}}